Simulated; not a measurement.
{"formula": "Ag2HgGeTe2Se2", "space_group": "Fmm2", "property": "Seebeck coefficient against doping and temperature", "of": {"carriers": "holes"}, "method": {"name": "Boltzmann equation at a constant relaxation time, on r²SCAN's bands with spin–orbit coupling and without rVV10", "program": "The DFT code and BoltzTraP2 26.3.1", "known_error": "In our tests on six undoped semimetals at 300 K, it had the wrong sign in four, and missed the measured coefficients by 9 to 177 μV/K. In later tests with the DFT code on ScAs and WSi₂, whose bands overlap by over 1 eV, it had the right signs, and missed their small coefficients by up to 7 μV/K. In our tests on 18 doped crystals with gaps under 1 eV in r²SCAN, it missed 76 measured coefficients by 24 μV/K in the median, and nine in ten by under 100."}, "notes": ["BoltzTraP2 interpolated the bands from 390 k-points that symmetry leaves distinct, and misses further points near the edges by about 2 meV.", "Each mass is that of one parabolic band with as many holes and the same conductivity or Seebeck coefficient. Those are of the holes alone, and count the undoped crystal's own among them.", "The values without an axis are for grains of all orientations side by side.", "While one sign of carrier conducts, the coefficient depends on how the relaxation time changes with energy, and not on its length. The second set of values has scattering in proportion to the density of states, which in doped crystals missed measurements by more, nearly always falling short, and sometimes had the wrong sign. Among undoped semimetals it had the measured sign in CoSi, NbP, NbAs, TaAs and ScAs, but on r²SCAN's bands not in Fe₂VAl.", "Doping only moves the Fermi level in the static crystal's bands, which is crude at 10²¹ per cm³. Phonon drag and polarons are left out, and whether the crystal can be so doped or so heated isn't calculated.", "The remaining notes are on the crystal's structure and ground state.", "r²SCAN+rVV10 puts Cu's and Ag's filled d levels too high, so such a compound's gap is typically 0.6 to 1.1 eV too narrow, and can close."], "caution": "Some of these results are doubtful; see the notes after them.", "values": {"net_doping_per_cm3": [1e+18, 1e+19, 1e+20, 1e+21], "seebeck_coefficient_microvolt_per_K": {"300 K": [-18, 124, 134, 58], "600 K": [-40, 6, 189, 97], "900 K": [-47, -31, 117, 124]}, "seebeck_coefficient_with_scattering_by_density_of_states_microvolt_per_K": {"300 K": [-63, -29, -13, 48], "600 K": [-86, -87, -53, 51], "900 K": [-81, -83, -87, 31]}, "seebeck_coefficient_by_axis_microvolt_per_K": {"a": {"300 K": [46, 160, 143, 61], "600 K": [35, 90, 219, 99], "900 K": [29, 50, 183, 122]}, "b": {"300 K": [-98, 17, 91, 55], "600 K": [-138, -126, 61, 111], "900 K": [-148, -144, -66, 150]}, "c": {"300 K": [-58, 123, 121, 42], "600 K": [-82, -46, 152, 84], "900 K": [-92, -82, 49, 118]}}, "conductivity_over_relaxation_time_1e18_per_ohm_m_s": {"300 K": [0.8, 1.0, 5.2, 35], "600 K": [2.8, 2.7, 4.9, 33], "900 K": [6.0, 5.8, 6.3, 31]}, "conductivity_over_relaxation_time_by_axis_1e18_per_ohm_m_s": {"a": {"300 K": [1.2, 1.9, 11, 84], "600 K": [4.1, 4.2, 10, 79], "900 K": [9.0, 9.0, 12, 73]}, "b": {"300 K": [0.71, 0.64, 1.6, 6.3], "600 K": [2.3, 2.0, 1.6, 6.8], "900 K": [4.9, 4.6, 3.1, 7.4]}, "c": {"300 K": [0.49, 0.57, 3.2, 14], "600 K": [1.9, 1.8, 2.6, 14], "900 K": [4.1, 3.9, 3.5, 13]}}, "undoped_seebeck_coefficient_microvolt_per_K": {"300 K": -41, "600 K": -44, "900 K": -49}, "undoped_seebeck_coefficient_with_scattering_by_density_of_states_microvolt_per_K": {"300 K": -66, "600 K": -86, "900 K": -81}, "undoped_seebeck_coefficient_by_axis_microvolt_per_K": {"a": {"300 K": 20, "600 K": 29, "900 K": 26}, "b": {"300 K": -110, "600 K": -138, "900 K": -148}, "c": {"300 K": -80, "600 K": -86, "900 K": -94}}, "undoped_conductivity_over_relaxation_time_1e18_per_ohm_m_s": {"300 K": 0.82, "600 K": 2.8, "900 K": 6.0}, "undoped_conductivity_over_relaxation_time_by_axis_1e18_per_ohm_m_s": {"a": {"300 K": 1.2, "600 K": 4.2, "900 K": 9.0}, "b": {"300 K": 0.76, "600 K": 2.4, "900 K": 4.9}, "c": {"300 K": 0.52, "600 K": 2.0, "900 K": 4.1}}, "undoped_carriers_of_each_sign_per_cm3": {"300 K": 3.2e+18, "600 K": 1.5e+19, "900 K": 4e+19}, "fermi_level_below_the_valence_band_top_eV": {"300 K": [0.0, 0.03, 0.12, 0.27], "600 K": [-0.04, -0.02, 0.07, 0.26], "900 K": [-0.07, -0.06, 0.01, 0.24]}, "conductivity_mass_in_electron_masses": {"300 K": [0.32, 0.36, 0.54, 0.81], "600 K": [0.56, 0.57, 0.64, 0.85], "900 K": [0.72, 0.73, 0.75, 0.91]}, "seebeck_mass_in_electron_masses": {"300 K": [0.43, 0.5, 1.1, 2.0], "600 K": [1.1, 1.1, 1.4, 1.8], "900 K": [1.5, 1.5, 1.5, 1.6]}, "highest_power_factor_over_relaxation_time_1e10_W_per_m_K2_s": {"300 K": 15, "600 K": 36, "900 K": 49}, "doping_at_that_power_factor_per_cm3": {"300 K": 5e+20, "600 K": 6e+20, "900 K": 8e+20}, "seebeck_coefficient_at_that_power_factor_microvolt_per_K": {"300 K": 88, "600 K": 132, "900 K": 141}, "with_a_coefficient_of_at_least_100_microvolt_per_K": {"highest_power_factor_over_relaxation_time_1e10_W_per_m_K2_s": {"300 K": 14}, "doping_at_that_power_factor_per_cm3": {"300 K": 3e+20}, "seebeck_coefficient_at_that_power_factor_microvolt_per_K": {"300 K": 101}}, "overlap_of_these_bands_eV": 0.01}, "structure": {"cell": {"a": 8.563, "b": 8.821, "c": 12.223}, "sites": [["Ag", "8b", 0.25, 0.25, 0], ["Hg", "4a", 0, 0, 0.2383], ["Ge", "4a", 0, 0, 0.7266], ["Te", "8c", 0, 0.2303, 0.8589], ["Se", "8d", 0.228, 0, 0.6128]], "relaxed_in": "r²SCAN+rVV10", "starting_structure": "a calculated one from the Open Quantum Materials Database"}, "ground_state": {"method": "r²SCAN+rVV10", "program": "dft", "energy_above_hull_meV_per_atom": 43, "magnetic_order": "none"}, "notes_on_the_results": {"notes": ["The undoped crystal's own electrons and holes change the coefficient by 10 μV/K or more up to 10¹⁹ per cm³ at 300 K, up to 10²⁰ at 600 K and up to 10²⁰ at 900 K, and the second set's often at heavier doping and lower temperature too. Those values, of which some even have their sign reversed, hang on the overlap, and on giving electrons and holes the same relaxation time. r²SCAN can close a real gap. HSE06 gives these bands a gap of 0.20 eV.", "The bands have next to no gap or overlap, against a gap or overlap of under 0.05 eV without spin–orbit coupling. A narrow gap or an overlap can change much with the method, and these results with it.", "Within 0.3 eV of their top, the valence bands have maxima at a point near k = (0, 0.06, 0) (2 valleys, in one spin–orbit branch), at a point near k = (0, 0.19, 0) (2 valleys, in one spin–orbit branch, 0.11 eV lower) and at a point near k = (1, 0.08, 0) (2 valleys, in one spin–orbit branch, 0.12 eV lower). Here k is in the reciprocal axes of the conventional cell. Valleys with a barrier of under 15 meV between them count as one. Where the coupling parts the spins, a valley that is named for a point may lie beside it.", "If the real crystal has a gap, even HSE06 may leave it too narrow or closed, since the structure was relaxed without one, which can move the bonds that set it.", "The undoped values hang on the overlap, and the coefficient above all on the assumption that electrons and holes have the same relaxation time.", "The highest power factor is sought among the dopings of 10¹⁷ to 10²¹ per cm³ that give the coefficient the carriers' own sign, and leave the Fermi level within 0.5 eV of the overlap. At 300 K its coefficient is under 100 μV/K in size, so the carriers' own conduction of heat would leave a poor thermoelectric."]}, "run_times": {"this_property": ["r²SCAN single point, 2 runs (8 atoms): 12 s (45 k-points) and 46 s (400 k-points) on 4 vCPUs (AMD EPYC).", "r²SCAN single point with band energies, 2 runs (8 atoms, 200 k-points): 24 s (bands at 194 k-points) and 44 s (bands at 551 k-points) on 16 vCPUs (AMD EPYC).", "r²SCAN single point with band energies, 2 runs (8 atoms, 200 k-points): 25 s (bands at 8 k-points) and 28 s (bands at 11 k-points) on 4 vCPUs (AMD EPYC).", "r²SCAN+SOC single point with band energies, 4 runs (8 atoms, 245 k-points): from 43 s (bands at 42 k-points) to 1.8 min (bands at 208 k-points) on 16 vCPUs (AMD EPYC), summing to 4.8 min.", "BoltzTraP2, band interpolation and Boltzmann transport (8 atoms, 10 bands, 390 irreducible k-points): 18 s on 4 vCPUs (AMD EPYC).", "BoltzTraP2, band interpolation and search for valleys (8 atoms, 10 bands, 390 irreducible k-points): 16 s on 4 vCPUs (AMD EPYC).", "Together these used 1.8 vCPU-hours."]}}